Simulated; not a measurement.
{"formula": "BaAg2ZrS4", "space_group": "I222", "property": "orbital make-up of the electronic states", "method": {"name": "r²SCAN+rVV10, with Löwdin's projections of the states", "program": "our DFT code", "known_error": "In our tests on 61 crystals, our DFT code and VASP agreed within 0.05 eV on a centre and 1 point on a share nine times in ten, but another choice of orbitals often changes a share by 10 to 60% of itself, and typically moves a centre by 0.1 eV, or by 0.3 for an early metal's d and 0.7 for a metal's p."}, "notes": ["Our DFT code projects the states on free atoms' orbitals, made orthogonal by Löwdin's method, and our own script averages over energy, so counts and shares are approximate.", "A shell's centre is the mean energy of the middle 80% of its filled states, over all its element's atoms, and its marks are the means around their 10% and 90% points. Its count includes its share of the bonds, so a formally empty shell has one too.", "Energies are from the valence-band top, and states are counted down to −12 eV, or −17 for Ba 5p, Zr 4d and S 3p. A shell may have gaps between its marks, so its centre is a mean and needn't be a level. Weight in a distant band can pull a mark far out, and the centre too.", "The shares of the highest filled and the lowest empty state are means over any states that are degenerate with them. Those within 0.3 eV can differ, since a flatter band nearby can outweigh that state.", "The rest of the states lies in shells that aren't named, such as most elements' outer s, or in no orbital, as between the atoms. Most metals' empty p shells aren't projected on, so their neighbours' counts and shares take in part of that weight.", "The empty d shell of Ba is projected on for the shares, and not for the counts.", "The d shell of Ba is wide enough to take in part of the neighbours' states, so its weight in the filled states can be too high.", "These states are calculated without spin–orbit coupling, which would split Ba 5p.", "The remaining notes are on the crystal's structure and ground state.", "r²SCAN+rVV10 puts Cu's and Ag's filled d levels too high, so such a compound's gap is typically 0.6 to 1.1 eV too narrow, and can close."], "values": {"filled_shells": {"Ag 4d": {"electrons_per_atom": 9.8, "centre_eV": -4.45, "lower_mark_eV": -5.5, "upper_mark_eV": -2.7}, "Ba 5p": {"electrons_per_atom": 6.0, "centre_eV": -13.56, "lower_mark_eV": -14.2, "upper_mark_eV": -12.7}, "Zr 4d": {"electrons_per_atom": 2.7, "centre_eV": null, "lower_mark_eV": null, "upper_mark_eV": -2.2}, "S 3p": {"electrons_per_atom": 4.9, "centre_eV": -3.49, "lower_mark_eV": -5.5, "upper_mark_eV": -1.9}}, "shares_within_0.3_eV_of_the_valence_band_top_percent": {"S 3p": 63, "Ag 4d": 27, "Zr 4d": 3, "the rest": 7}, "shares_within_0.3_eV_of_the_conduction_band_bottom_percent": {"Zr 4d": 52, "S 3p": 12, "Ba 5d": 12, "Ag 4d": 2, "the rest": 22}, "shares_of_the_highest_filled_state_percent": {"S 3p": 66, "Ag 4d": 27, "Zr 4d": 1, "the rest": 6}, "shares_of_the_lowest_empty_state_percent": {"Zr 4d": 48, "Ba 5d": 19, "S 3p": 10, "Ag 4d": 3, "the rest": 21}}, "structure": {"cell": {"a": 6.613, "b": 7.245, "c": 8.259}, "sites": [["Ag", "4i", 0, 0, 0.3257], ["Ba", "2b", 0.5, 0, 0], ["Zr", "2d", 0, 0.5, 0], ["S", "8k", 0.1997, 0.3009, 0.1729]], "relaxed_in": "r²SCAN+rVV10", "starting_structure": "a calculated one from the Alexandria database"}, "ground_state": {"method": "r²SCAN+rVV10", "program": "our DFT code", "energy_above_hull_meV_per_atom": 71, "magnetic_order": "none"}, "notes_on_the_results": {"notes": ["Part of Zr 4d lies far down, among the s bands, which pull its lower mark down to −10.2 eV, and can pull its centre too, which comes out at −3.97 eV, so neither is given as a value.", "The highest energy at which Ba 5p holds most of the states is −13.49 eV, with no empty range between that and the next filled states."]}, "run_times": {"this_property": ["Our DFT code, r²SCAN+rVV10 single point with density of states, 2 runs (8 atoms, 5×5×5 k-mesh, 12×12×12 k-mesh for the density of states): 26 to 39 s each on 16 vCPUs (AMD EPYC).", "Of these, the runs added for the analysis of the shells (methods run: r²SCAN+rVV10) used 6.9 vCPU-minutes.", "Of these, the runs added for the analysis of the band edges (methods run: r²SCAN+rVV10) used 10 vCPU-minutes.", "A calculation may also rest on runs that weren't added for it."]}}